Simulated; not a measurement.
{"formula": "Ta4WMn5", "space_group": "P4/mmm", "property": "electric field gradients and quadrupole couplings", "method": {"name": "r²SCAN", "program": "dft", "known_error": "In our tests on 74 crystals, 83 quadrupole couplings of various elements lay typically 10% from the measured ones, and within 25% four times in five, though small ones can be far off."}, "notes": ["The gradients are for atoms at rest. Vzz is the tensor's principal value of largest size. A coupling is the size of eQVzz/h, for the isotope's tabulated quadrupole moment Q (Stone, IAEA, INDC(NDS)-0833, 2021). A site's number counts its element's sites in the structure's order.", "Spin–orbit coupling is left out, which can move the gradients at and beside Ta and W. In our tests it moved some heavy elements' by next to nothing, and Bi's in Bi₂Se₃ by over half.", "We haven't compared a gradient at W with measurement, so the known error doesn't cover it."], "caution": "Some of these results are doubtful; see the notes after them.", "structure": {"cell": {"a": 3.031, "c": 15.167}, "sites": [["Ta", "2g", 0, 0, 0.1992], ["Ta", "2g", 0, 0, 0.3997], ["W", "1a", 0, 0, 0], ["Mn", "1d", 0.5, 0.5, 0.5], ["Mn", "2h", 0.5, 0.5, 0.0961], ["Mn", "2h", 0.5, 0.5, 0.2978]], "relaxed_in": "r²SCAN", "starting_structure": "a calculated one from the Alexandria database"}, "values": {"sites": {"Ta1": {"Vzz_1e21_V_per_m2": 0.74, "asymmetry": 0.0, "isotope": "181Ta", "quadrupole_coupling_size_MHz": 56.5, "highest_NQR_line_MHz": 12.1}, "Ta2": {"Vzz_1e21_V_per_m2": -1.01, "asymmetry": 0.0, "isotope": "181Ta", "quadrupole_coupling_size_MHz": 77.2, "highest_NQR_line_MHz": 16.5}, "W": {"Vzz_1e21_V_per_m2": -1.27, "asymmetry": 0.0}, "Mn1": {"Vzz_1e21_V_per_m2": 0.67, "asymmetry": 0.0, "Vzz_axis": "along c", "isotope": "55Mn", "quadrupole_coupling_size_MHz": 5.33, "highest_NQR_line_MHz": 1.6}, "Mn2": {"Vzz_1e21_V_per_m2": -1.22, "asymmetry": 0.0, "Vzz_axis": "along c", "isotope": "55Mn", "quadrupole_coupling_size_MHz": 9.76, "highest_NQR_line_MHz": 2.93}, "Mn3": {"Vzz_1e21_V_per_m2": 0.91, "asymmetry": 0.0, "Vzz_axis": "along c", "isotope": "55Mn", "quadrupole_coupling_size_MHz": 7.29, "highest_NQR_line_MHz": 2.19}}}, "ground_state": {"method": "r²SCAN", "program": "dft", "energy_above_hull_meV_per_atom": 62, "magnetic_order": "none"}, "notes_on_the_results": {"notes": ["By Löwdin's projections, Mn1's d orbitals hold 5.99 electrons, and dxy + dx²−y² − (dxz + dyz)/2 − dz² is +0.01, with z along the axis of Vzz; Mn2's d orbitals hold 5.96 electrons, and dxy + dx²−y² − (dxz + dyz)/2 − dz² is −0.02, with z along the axis of Vzz; Mn3's d orbitals hold 5.99 electrons, and dxy + dx²−y² − (dxz + dyz)/2 − dz² is +0.01, with z along the axis of Vzz. These counts move charge from anions to cations, so they compare only between sites with like neighbours, and to about 0.03 electron. A positive imbalance makes Vzz more positive, but uneven p orbitals, which aren't counted, often outweigh it.", "At Ta1, Ta2 and W, a coarser mesh of k-points may change the gradient by up to a quarter, or by 0.04 × 10²¹ V/m² where it is small."]}, "run_times": {"this_property": ["r²SCAN single point with electric field gradients (10 atoms, 2,888 k-points): 16 s on 16 vCPUs (AMD EPYC).", "r²SCAN single point with electric field gradients (10 atoms, 1,350 k-points): 89 s on 4 vCPUs (Intel Xeon).", "r²SCAN single point (10 atoms, 676 k-points): 61 s on 4 vCPUs (Intel Xeon).", "Together these used 14 vCPU-minutes."]}}